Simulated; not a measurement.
{"material": "amorphous Si₅₇B₂₅P₁₈ oxide", "family": "silicate glasses and oxynitrides", "design": {"base": "Si", "second": "P", "second_percent": 18, "third": "B", "third_percent": 25, "fourth": null, "fourth_percent": 0, "nitrogen": 0}, "nominal_atomic_percent": {"B": 8.43, "O": 66.27, "P": 6.07, "Si": 19.22}, "method": "One cell of this glass, which learned potentials quenched from the melt and DFT then relaxed. One cell's values scatter about the glass's. Springs kept the hot anions from pairing. So fast a quench leaves more disorder than a real glass has, and the composition may really crystallise or unmix. VASP then calculated the cells in r²SCAN+rVV10 at one k-point, without spin. A cell counts as relaxed if no force is over 0.15 eV/Å. A learned potential proposes how the ions follow a strain or a field, and directions in which it slides are pinned. That can leave one cell's modulus a fifth too high. The moduli are Voigt's averages, an upper bound. Neighbours are counted within 1.32 times the cation's usual distance to its three nearest anions, and their means are over the cations. The mean bond length averages each kind of bond's median. The formation energy is from the elements' crystals and molecules, whose runs had their own cutoff and k-meshes, with no correction. The electrons' responses are plain r²SCAN's. The spectrum is of independent electrons on a finer mesh, with the empty bands raised by HSE06's shift. Tauc's line is fitted where α is 30,000 to 200,000 per cm, and no gap is given where it ends well below the cells' lowest transitions. The index is at 633 nm, from ε∞ in a finite field, with that spectrum's dispersion.", "check_against_measurements": {"summary": "Against measurements on dense films and bulk glasses of oxides and oxynitrides, this method's mean error, and its root-mean-square error in a change, were: density 1% low and 5% (45 cases); Young's modulus 18% low and 21% (29 cases); index 1% high and 3% (34 cases); dielectric constant κ 3% low and 37% (76 cases); Tauc gap 13% low and 23% (31 cases, and 1 with no value). Over amorphous materials of all sorts, they were 1% high and 2% for 50 bond lengths, and 1% high and 13% for 53 coordination numbers. No formation energy or thermal conductivity was compared.", "properties": {"density": {"bar": "met", "least_change_taken_as_resolved": "12%"}, "Young's modulus": {"bar": "missed, with an error in a change of 21% (23% among films), against a bar of 11% and 64% for predicting no change", "least_change_taken_as_resolved": "26%"}, "refractive index": {"bar": "missed, with an error in a change of 4.1% among films, against a bar of 3.5% and 19% for predicting no change", "least_change_taken_as_resolved": "7%"}, "dielectric constant κ": {"bar": "missed, with an error in a change of 37% (45% among films), against a bar of 15% and 90% for predicting no change", "least_change_taken_as_resolved": "57%"}, "Tauc gap": {"bar": "missed, with an error in a change of 23%, against a bar of 9% and 39% for predicting no change", "least_change_taken_as_resolved": "26%"}, "mean bond length": {"bar": "missed, with an error in a change of 2.7% among films, against a bar of 2% and 22% for predicting no change", "least_change_taken_as_resolved": "4%"}, "mean coordination number": {"bar": "missed, with an error in a change of 13% (15% among films), against a bar of 10% and 69% for predicting no change", "least_change_taken_as_resolved": "17%"}}}, "atoms_in_the_cell": {"B": 8, "O": 65, "P": 6, "Si": 19}, "density_g_per_cm3": 2.122, "youngs_modulus_gpa": 45.094, "mean_coordination": 3.788, "mean_bond_length_angstrom": 1.558, "formation_energy_ev_per_atom": -2.72, "static_dielectric_constant": 3.801, "refractive_index": 1.456, "tauc_gap_ev": 8.168, "bulk_modulus_gpa": 32.575, "shear_modulus_gpa": 17.764, "electronic_dielectric_constant": 2.099, "hse06_gap_between_levels_at_gamma_ev": 6.511, "failures": [], "structure_from_the_learned_potential": {"cubic_cell_side_angstrom": 11.286, "positions_angstrom": {"B": [[6.734, 2.006, 6.111], [0.61, 8.138, 11.222], [10.357, 2.195, 7.046], [7.307, 10.395, 3.56], [6.958, 9.436, 9.768], [0.398, 8.913, 8.978], [7.71, 11.075, 5.917], [11.082, 2.637, 9.313]], "O": [[5.382, 2.029, 6.207], [0.017, 7.669, 1.078], [3.17, 0.888, 6.889], [9.329, 10.931, 9.398], [2.609, 0.852, 2.544], [9.15, 4.599, 4.246], [6.589, 6.401, 10.673], [7.733, 6.652, 3.882], [4.417, 7.69, 0.423], [4.726, 8.086, 8.917], [7.351, 3.084, 5.541], [9.931, 2.748, 5.878], [7.694, 11.242, 4.558], [3.657, 10.176, 11.088], [8.058, 1.85, 9.342], [3.23, 3.478, 6.824], [7.736, 4.256, 10.983], [5.426, 6.942, 4.431], [9.663, 3.287, 1.183], [9.121, 7.549, 7.257], [6.586, 7.347, 1.796], [11.168, 3.581, 10.276], [6.579, 9.024, 11.002], [2.972, 1.461, 11.261], [7.403, 0.918, 6.625], [1.046, 7.963, 8.283], [10.739, 3.04, 8.054], [11.128, 8.634, 10.215], [0.334, 5.068, 1.03], [5.127, 10.192, 7.395], [7.494, 8.615, 8.859], [2.813, 7.765, 4.013], [2.975, 9.797, 8.082], [7.105, 10.903, 2.31], [10.401, 0.838, 7.197], [8.596, 5.824, 9.277], [1.96, 8.147, 11.066], [4.279, 0.648, 9.264], [8.672, 4.966, 6.784], [3.271, 10.219, 4.323], [6.369, 4.623, 8.861], [6.897, 10.809, 9.467], [3.221, 2.195, 4.601], [0.06, 1.316, 9.586], [9.668, 6.177, 2.389], [4.079, 8.094, 6.462], [8.042, 9.901, 6.546], [5.141, 1.274, 3.218], [7.227, 2.299, 1.534], [0.82, 6.306, 3.281], [2.238, 5.751, 7.589], [3.427, 2.97, 2.199], [6.628, 7.588, 6.643], [4.741, 5.599, 6.564], [4.898, 8.784, 2.969], [0.848, 7.087, 5.795], [10.904, 5.836, 7.868], [5.489, 0.699, 0.399], [2.613, 5.357, 5.025], [2.722, 9.166, 2.013], [7.687, 4.708, 2.258], [0.878, 2.516, 1.219], [0.29, 10.152, 8.438], [8.109, 0.361, 0.133], [7.213, 9.071, 3.837]], "P": [[4.249, 8.887, 7.792], [3.759, 1.748, 3.213], [8.075, 0.482, 9.86], [7.232, 5.235, 9.855], [3.451, 9.085, 3.423], [8.518, 5.582, 3.223]], "Si": [[0.919, 6.66, 7.374], [3.247, 8.787, 0.506], [4.146, 0.401, 10.859], [9.309, 6.03, 7.806], [10.68, 0.162, 8.648], [3.222, 5.051, 6.515], [5.279, 7.008, 6.012], [6.894, 0.746, 1.2], [2.367, 1.987, 1.355], [6.027, 7.613, 0.312], [3.801, 2.16, 6.126], [3.882, 11.187, 7.91], [6.293, 7.819, 3.338], [7.8, 8.491, 7.277], [11.136, 3.597, 0.597], [8.076, 3.582, 1.117], [1.772, 6.652, 4.53], [8.763, 3.835, 5.66], [11.236, 6.326, 1.948]]}}, "structure_relaxed_by_dft": {"cubic_cell_side_angstrom": 11.305, "positions_angstrom": {"B": [[6.741, 2.011, 6.121], [0.602, 8.145, 11.242], [10.379, 2.209, 7.061], [7.312, 10.412, 3.559], [6.97, 9.454, 9.785], [0.395, 8.922, 8.992], [7.717, 11.094, 5.93], [11.116, 2.649, 9.332]], "O": [[5.386, 2.021, 6.193], [0.015, 7.659, 1.075], [3.179, 0.889, 6.904], [9.338, 10.959, 9.417], [2.629, 0.838, 2.535], [9.146, 4.606, 4.252], [6.61, 6.413, 10.693], [7.732, 6.65, 3.872], [4.421, 7.707, 0.408], [4.747, 8.115, 8.937], [7.357, 3.102, 5.569], [9.948, 2.771, 5.895], [7.683, 11.257, 4.567], [3.663, 10.204, 11.125], [8.059, 1.847, 9.357], [3.239, 3.483, 6.811], [7.757, 4.277, 10.995], [5.436, 6.954, 4.448], [9.676, 3.282, 1.168], [9.136, 7.568, 7.27], [6.586, 7.356, 1.793], [11.201, 3.59, 10.303], [6.587, 9.038, 11.018], [2.975, 1.467, 11.275], [7.412, 0.921, 6.635], [1.047, 7.979, 8.287], [10.774, 3.053, 8.07], [11.138, 8.628, 10.224], [0.333, 5.06, 1.065], [5.133, 10.205, 7.398], [7.501, 8.636, 8.868], [2.817, 7.794, 4.036], [2.988, 9.808, 8.107], [7.112, 10.926, 2.308], [10.407, 0.85, 7.219], [8.604, 5.84, 9.29], [1.954, 8.186, 11.089], [4.288, 0.637, 9.279], [8.687, 4.989, 6.795], [3.297, 10.239, 4.317], [6.376, 4.641, 8.886], [6.909, 10.831, 9.484], [3.226, 2.169, 4.599], [0.057, 1.32, 9.607], [9.688, 6.181, 2.413], [4.081, 8.101, 6.489], [8.061, 9.921, 6.558], [5.152, 1.27, 3.217], [7.232, 2.308, 1.519], [0.825, 6.327, 3.295], [2.246, 5.759, 7.598], [3.442, 2.96, 2.207], [6.636, 7.616, 6.657], [4.756, 5.611, 6.586], [4.899, 8.782, 2.978], [0.852, 7.088, 5.81], [10.922, 5.852, 7.886], [5.495, 0.704, 0.396], [2.636, 5.38, 5.031], [2.732, 9.167, 2.024], [7.713, 4.715, 2.251], [0.884, 2.514, 1.226], [0.289, 10.174, 8.468], [8.116, 0.366, 0.126], [7.217, 9.083, 3.83]], "P": [[4.26, 8.902, 7.81], [3.771, 1.734, 3.214], [8.081, 0.482, 9.875], [7.245, 5.251, 9.872], [3.46, 9.096, 3.427], [8.53, 5.587, 3.224]], "Si": [[0.923, 6.668, 7.39], [3.25, 8.806, 0.505], [4.151, 0.407, 10.876], [9.325, 6.049, 7.821], [10.694, 0.164, 8.668], [3.235, 5.061, 6.523], [5.291, 7.021, 6.03], [6.899, 0.749, 1.199], [2.377, 1.987, 1.356], [6.033, 7.625, 0.305], [3.807, 2.156, 6.125], [3.892, 11.202, 7.921], [6.303, 7.823, 3.341], [7.816, 8.513, 7.288], [11.159, 3.596, 0.605], [8.089, 3.586, 1.103], [1.78, 6.672, 4.542], [8.772, 3.851, 5.677], [11.256, 6.332, 1.965]]}}, "run_times": ["melt and quench on the learned potential PET-MAD-S 1.6 (with VASP's single points, to correct its pressure), 6 runs (98 to 103 atoms): 6,171 to 9,609 s each on 4 vCPUs (AMD EPYC).", "r²SCAN+rVV10 relaxation in VASP, 6 runs (98 to 103 atoms): 312 to 1,054 s each on 16 vCPUs (AMD EPYC).", "r²SCAN response to a field in VASP, 4 runs (98 atoms): 762 to 2,089 s each on 16 vCPUs (AMD EPYC, Intel Xeon).", "r²SCAN response to a field in VASP (again, by damped steps, as the Born charges had missed their sum rule), 3 runs (98 atoms): 1,908 to 2,510 s each on 16 vCPUs (AMD EPYC).", "r²SCAN+rVV10 force constants in VASP, 4 runs (98 atoms): 414 to 795 s each on 16 vCPUs (AMD EPYC, Intel Xeon).", "r²SCAN+rVV10 elastic constants in VASP, 6 runs (98 to 103 atoms): 766 to 1,281 s each on 16 vCPUs (AMD EPYC).", "HSE06 levels in VASP, 4 runs (98 atoms): 135 to 158 s each on 16 vCPUs (AMD EPYC, Intel Xeon).", "r²SCAN optical spectrum in VASP, 4 runs (98 atoms): 509 to 790 s each on 16 vCPUs (AMD EPYC)."]}